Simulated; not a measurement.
{"formula": "Ge", "space_group": "Fd-3m", "property": "relaxed structure and ground state", "method": {"name": "PBEsol", "program": "dft", "in_general": "The crystal is relaxed with density functional theory in a plane-wave PAW code, using PBEsol, a GGA functional, with spin. DFT starts from a learned potential's guess (PET-MAD or PET-OMat) where that lies near the starting structure, and from the starting structure too where the guess goes far. A few collinear magnetic orders are tried wherever a moment survives, and the relaxation keeps the starting symmetry unless such an order lowers it. All this is at 0 K, for perfectly ordered crystals, without zero-point energy, spin–orbit coupling, a Hubbard U or long-range dispersion forces."}, "values": {"volume_Å3_per_atom": 22.86, "density_g_per_cm3": 5.28, "formation_energy_eV_per_atom": 0.0, "band_gap_eV": 0.0, "magnetic_order": "none"}, "structure": {"origin_choice": 2, "cell": {"a": 5.676}, "sites": [["Ge", "8a", 0.125, 0.125, 0.125]], "relaxed_in": "PBEsol", "starting_structure": "a measured one from the Crystallography Open Database", "before_relaxation": {"space_group": "Fd-3m", "origin_choice": 2, "cell": {"a": 5.658}, "sites": [["Ge", "8a", 0.125, 0.125, 0.125]]}}, "measured": ["Measured at 298 K: a = 5.658 Å (Hom et al., Journal of Applied Crystallography, 1975; COD 9011999). The relaxed volume is 1.0% larger."], "notes_on_the_results": {"notes": ["Relaxed Ge: space group Fd-3m, 2 atoms in the primitive cell, 22.86 Å³ per atom, 5.28 g/cm³", "Neighbours: Ge has 4 Ge at 2.46 Å [tetrahedron].", "Formation energy: 0.000 eV per atom, from Ge (space group Fd-3m).", "Magnetism: no moments survive from a start with parallel spins.", "Band gap (PBEsol): none, or under 0.05 eV, as the valence and conduction bands touch or nearly do. The density of states at the Fermi level, averaged over about 0.1 eV, is under 0.02 per eV per atom."]}, "run_times": {"this_calculation": ["PBEsol single point (2 atoms, 6×6×6 k-mesh, spin-polarised): 3 s on 4 vCPUs (Intel Xeon).", "PBEsol relaxation, 2 runs (2 atoms): 4 s (2,000 k-points, 4 steps) and 5 s (17×17×17 k-mesh, 3 steps) on 4 vCPUs (Intel Xeon).", "PBEsol single point with band energies, 3 runs (2 atoms, 1,024 k-points): from 2 s (bands at 145 k-points) to 3 s (bands at 9 k-points) on 4 vCPUs (Intel Xeon), summing to 8 s.", "Together these used 80 vCPU-seconds."]}}